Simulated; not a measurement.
{"formula": "Co2Ni3", "space_group": "Fdd2", "property": "magnetocrystalline anisotropy and orbital moments", "method": {"name": "r²SCAN with spin–orbit coupling, in the projected form, by second variation, summed by tetrahedra, without the spins' canting", "program": "dft", "known_error": "On 20 ferromagnetic metals in our tests, given their measured structures and orders, it had the measured easy direction for 16 and the anisotropy constant within a factor of two for 10, but another order can reverse its sign. r²SCAN has no unique form for spins that can tilt. On 60 random magnets with small cells, in the DFT code but with smearing, older PAW data and coarser k-meshes, the spin–orbit part in its multicollinear form, which we trust less, differed from the projected form's by a median of 21%, and had the other sign for 6."}, "notes": ["The anisotropy field is 2K/M, the magnetic hardness is √(K/μ₀M²), and the bound on the energy product is for a coercivity as large as that field.", "The anisotropy is for 0 K, and includes the dipolar energy. We haven't tested the orbital moments against measurements.", "An element's sites are numbered as they come in the structure.", "The remaining notes are on the crystal's structure and ground state.", "r²SCAN puts the magnetic metals Cr, Fe and Co too low in energy beside many of their compounds, so one that has been made can seem unstable, most of all where that element is among its competing phases.", "r²SCAN can give a metal moments that are too large, or that the real one lacks, and can choose the wrong order."], "caution": "The crystal's structure or ground state is in some doubt; see the notes after the results.", "values": {"anisotropy_constant_MJ_per_m3": 0.23, "anisotropy_energy_meV_per_magnetic_atom": 0.015, "easy_axis": "a", "hard_axis": "c", "direction_is_clear_of_the_k_point_error": true, "anisotropy_field_T": 0.45, "magnetic_hardness_parameter": 0.41, "bound_on_the_energy_product_kJ_per_m3": 303, "spin_magnetisation_T": 1.3, "orbital_moments_μB": {"spins along a": {"Co": 0.077, "Ni1": 0.054, "Ni2": 0.05}, "spins along b": {"Co": 0.082, "Ni1": 0.053, "Ni2": 0.046}}}, "measured": ["Measured on Co0.4Ni0.6 (alloy, Fm-3m): magnetic anisotropy constant -0.0074 MJ/m³ (293 K, K1; composition in %).", "Measured on Ni0.6Co0.4 (alloy, fcc, Fm-3m): saturation magnetisation 1.16 T."], "structure": {"cell": {"a": 8.318, "b": 11.964, "c": 4.317}, "sites": [["Co", "16b", 0.0201, 0.2021, 0], ["Ni", "8a", 0, 0, 0.0389], ["Ni", "16b", 0.0326, 0.1009, 0.5218]], "relaxed_in": "r²SCAN", "starting_structure": "a calculated one from the Alexandria database"}, "ground_state": {"method": "r²SCAN", "program": "dft", "energy_above_hull_meV_per_atom": 113, "magnetic_order": "ferromagnetic"}, "notes_on_the_results": {"notes": ["Spin–orbit coupling is added to the collinear state by second variation. In r²SCAN the spin moments within atomic spheres are Co 2.03, Ni1 0.80, Ni2 0.79 μB. The magnetic atoms are taken to be those of Co, Ni1 and Ni2.", "The easiest direction is a. Spins along b cost 0.0155 meV per magnetic atom more, and along c, the hardest, 0.0352. The barrier between the first two is K = 0.231 MJ/m³, to within about 0.034 from the k-points and how they are summed.", "In meV per magnetic atom, the energy along b less that along a is made of +0.0120 from spin–orbit coupling in second variation with smearing, +0.0045 from removing the smearing and −0.0010 from the dipolar fields between the atoms (without a sample's shape). Half the change in each element's spin–orbit energy is Co −0.0084, Ni +0.0197. That splits what two elements cause together equally between them, and would add up to the first part if second order were exact.", "Orbital moments are means over a site's atoms, projected on orthogonalised (Löwdin) atomic orbitals, in second variation, and positive where parallel to the atom's spin.", "The dipolar part is summed over the spin density of the run without spin–orbit coupling. It leaves out each atom's field on itself, taking an atom to be all the points that lie nearest to it.", "In its projected form, r²SCAN sees the spin density only along the direction that is being tested, so a tilt of the spins away from that direction has no exchange field. Symmetry lets the spins cant when they lie along some of these directions. The projected form leaves out the energy of that canting, which can exceed the whole anisotropy, and reverse its sign.", "The finest k-mesh has 10,125 points. The directions' energies are summed on it by tetrahedra, which have no smearing but converge more slowly with the k-mesh. The density, the spin and orbital moments and the elements' shares have a Gaussian smearing of 0.1 eV. The PAW data and the cutoff, of 561 eV, are the defaults of the DFT code.", "The remaining notes are on the crystal's structure and ground state.", "The search of magnetic orders also led to another form, with space group C2/c and 10.61 Å³ per atom, which is 93 meV per atom lower.", "Another structure of this formula, one from Alexandria in space group I4/mmm, lies 104 meV per atom below the crystal."]}, "run_times": {"this_property": ["r²SCAN single point (10 atoms, 375 k-points, spin-polarised): 33 s on 8 vCPUs (Intel Xeon).", "NumPy and SciPy, dipolar sum over the spin density: 3 s on 8 vCPUs (Intel Xeon).", "r²SCAN single point with force-theorem magnetic anisotropy, continued from the converged state, 2 runs (10 atoms, 375 k-points, spin-polarised): 5.2 min (3,000-point k-mesh for the non-self-consistent bands) and 15 min (10,125-point k-mesh for the non-self-consistent bands) on 8 vCPUs (Intel Xeon).", "Together these used 2.8 vCPU-hours."]}}